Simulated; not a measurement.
{"formula": "CaYAgTe2Se", "space_group": "Cmcm", "property": "lattice thermal conductivity", "of": {"temperature_K": 600}, "method": {"name": "the phonons' Boltzmann equation with three-phonon, four-phonon and isotope scattering, and wave-like tunnelling between branches, on forces from r²SCAN+rVV10", "program": "The DFT code, phono3py 4.13 and FourPhonon 1.3, with our own scripts for the force constants", "known_error": "In our tests near 300 K, some in PBEsol, crystals that were too anharmonic for this method or had imaginary modes came out at 0.3 to 4 times the measured value."}, "notes": ["Te and Se are ordered here on sites with like surroundings, over which a real sample may mix them at random. The conductivity is the ordered model's. Scattering by disorder is left out, so the disordered alloy's may be several times lower, above all where it mixes unlike masses.", "Wavevectors q are in the reciprocal axes of the conventional cell. After ≡ comes the shortest equivalent one.", "The values leave out spin–orbit coupling.", "The remaining notes are on the crystal's structure and ground state.", "r²SCAN+rVV10 puts Cu's and Ag's filled d levels too high, so such a compound's gap is typically 0.6 to 1.1 eV too narrow, and can close.", "With spin–orbit coupling a gap in r²SCAN+rVV10 is usually too narrow, so it needn't be nearer the real one than the gap without."], "caution": "Some of these results are doubtful; see the notes after them.", "values": {"conductivity_W_per_m_K": null}, "structure": {"cell": {"a": 4.286, "b": 14.223, "c": 10.714}, "sites": [["Ag", "4c", 0, 0.4799, 0.25], ["Ca", "4c", 0, 0.7391, 0.25], ["Y", "4a", 0, 0, 0], ["Te", "8f", 0, 0.3504, 0.0591], ["Se", "4c", 0, 0.0901, 0.25]], "relaxed_in": "r²SCAN+rVV10", "starting_structure": "a calculated one from the Open Quantum Materials Database"}, "ground_state": {"method": "r²SCAN+rVV10", "program": "dft", "energy_above_hull_meV_per_atom": 60, "magnetic_order": "none"}, "notes_on_the_results": {"notes": ["The conductivity isn't settled, since in displacements as large as thermal motion's at 600 K the cubic forces are 30.6% of the harmonic ones, and we trust force constants of the lattice at rest only up to 30%. The fitted force constants give no imaginary phonon.", "Its phonons' widths are on average 8.4% of their frequencies, where we trust this perturbation theory only up to 8%. The solution itself came to 0.61 W/(m K), as a mean over directions. That and the figures below may be far off, and count as no values. In our tests, crystals that were too anharmonic mostly came out at 0.4 to 0.9 times their measured conductivities, but CuI at 4 times. The force constants were fitted to the forces in 118 randomly displaced supercells, with Born charges found by perturbation theory with r²SCAN.", "By direction, the solution came to 0.78 W/(m K) along a, 0.52 along b and 0.52 along c.", "The heat capacity is 1.51 MJ/(m³ K). In displacements as large as classical thermal motion's, the cubic forces are 31% of the harmonic ones. The strongest bonds set that figure, which says little of a loosely held atom. Over all the modes, most of which carry little heat, the phonons' widths are on average 8.4% of their frequencies. Four-phonon collisions make 20% of the scattering of those that carry the heat.", "Half of the heat is carried by phonons below 33 cm⁻¹, and nine tenths below 105, in a spectrum that reaches 207. Half is carried by free paths of over 6.5 nm, in modes that hold 0.82% of the heat capacity. Half is carried by phonons that are faster than 1.7 km/s, and half by those that live longer than 3.3 ps. These medians follow whichever modes still carry the heat, so more scattering can raise them.", "By frequency, in steps of 20 cm⁻¹ from zero, the shares of the heat are 29, 31, 16, 6, 7, 2, 2 and 3%, with 4% above 160. By branch, counted from the lowest at each wavevector, the first 6 carry 19, 27, 22, 3, 3 and 1%, and the other 30 together 25%.", "These are the 8 modes with the largest shares of the heat on this mesh of 750 wavevectors, each with its number of equivalent wavevectors, its frequency, speed and lifetime, and their joint share: branch 2 at q = (1/15, 1/5, 0), ×4, 15 cm⁻¹, 2.0 km/s, 70 ps, 6.8%; branch 3 at q = (0, 1/5, 0), ×2, 18 cm⁻¹, 3.7 km/s, 26 ps, 4.4%; branch 3 at q = (1/15, 0, 0), ×2, 20 cm⁻¹, 3.7 km/s, 17 ps, 3.4%; branch 1 at q = (1/15, 1/5, 1/5), ×8, 18 cm⁻¹, 1.9 km/s, 11 ps, 1.9%; branch 3 at q = (1/15, 1/5, 0), ×4, 27 cm⁻¹, 3.6 km/s, 5.6 ps, 1.8%; branch 3 at q = (1/15, 0, 1/5), ×4, 29 cm⁻¹, 3.4 km/s, 5.1 ps, 1.6%; branch 3 at q = (1/15, 1/5, 1/5), ×8, 33 cm⁻¹, 3.2 km/s, 3.1 ps, 1.6%; branch 1 at q = (1/15, 0, 0), ×2, 10 cm⁻¹, 1.9 km/s, 26 ps, 1.4%. The modes nearest Γ also stand for the longer waves that the mesh misses, so their shares, and those of the lowest frequencies, depend on the mesh. The four-phonon rates are sampled at random, so the lifetime and share of a mode that is scattered mostly that way can be far off.", "It would be 18% higher without four-phonon scattering, the same with one isotope of each element, and the same by relaxation times, which treat every collision as resisting the flow. Tunnelling between modes gives 31% of it, or 0.19 W/(m K), which is left out of the shares of the heat above. Our own correction for the longest sound waves, which phono3py's mesh samples poorly, gives 9% of the conductivity. In grains of 100 nm, whose walls scatter every phonon, it is 0.54 W/(m K), or 89% as much. That includes 0.19 W/(m K) of tunnelling, which was calculated again with the walls' scattering added to the modes' widths. Of the heat in those grains, tunnelling aside, half is carried below 38 cm⁻¹ and nine tenths below 123, and the lowest three branches carry 62%. With tunnelling, the conductivity within such a grain is 0.69 W/(m K) along a, 0.43 along b and 0.50 along c. Tunnelling isn't calculated again for the mean values without four-phonon scattering and with one isotope of each element, but is held at 0.19 W/(m K).", "By the fitted force constants, the lowest optical mode at Γ is 45 cm⁻¹, with 59% of its kinetic energy on Te, 21% on Y and 11% on Ag; and the lowest mode of the waves that double the cell, at the zone-boundary point q = (1, 0, 0) ≡ (0, 1, 0), is 26 cm⁻¹, moving the atoms mostly along c, with 50% of its kinetic energy on Te, 21% on Y, 12% on Se and 12% on Ag. Under 40 cm⁻¹ the fit can be off by tens of cm⁻¹, and can hide a weak instability. A mode can be low because its atoms are heavy, so these shares needn't show which atom is held most loosely.", "At 600 K its phonons are strongly damped. Heat then also shifts their frequencies, which is left out, and can change the value by a third or more.", "A separate calculation of its harmonic spectrum, by frozen waves, found no imaginary mode at its own wavevectors."]}, "run_times": {"this_property": ["Drawing of randomly displaced supercells: 2 s on 4 vCPUs (AMD EPYC).", "r²SCAN+rVV10 single point, 122 runs: from 10 s (36 atoms, 8 k-points) to 56 s (60 atoms, 18 k-points) on 16 vCPUs (AMD EPYC), summing to 40 min.", "r²SCAN DFPT permittivity and Born charges with their ground state (12 atoms, 80 k-points, 605-point k-mesh for the density and further k-points of its own for the field's response): 96 s on 16 vCPUs (AMD EPYC).", "phono3py and FourPhonon, phonon Boltzmann transport with three-phonon scattering and randomly sampled four-phonon processes, after a fit of force constants to given forces (12 atoms, 750 three-phonon q-points): 2.7 min on 16 vCPUs (AMD EPYC).", "Together these used 12 vCPU-hours."]}}